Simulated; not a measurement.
{"formula": "Ti3Al", "space_group": "P6_3/mmc", "property": "surface energy and work function", "of": {"face": "(0 0 0 1)", "termination": "Ti3Al, with Ti3Al at 2.32 Å beneath it as cut"}, "method": {"name": "r²SCAN on a slab", "program": "dft", "known_error": "In our r²SCAN tests, work functions were 0.2 eV too low on average and up to 0.7 (37 faces of 16 crystals), and five elements' mean surface energies within 21% of measurement; compounds' are untested."}, "notes": ["The surface stress is rough: in our test on one face of a metal, it went from 0.8 to 1.9 N/m with the mesh and the thickness.", "The cut breaks 21.0 Ti–Al (2.83 Å) and 21.0 Ti–Ti (2.87 Å) bonds per nm², for the two new faces together.", "The slab is bare and stoichiometric. A learned potential (PET-OMat) chose its cut and starting positions, from which r²SCAN relaxed it. A reconstruction may have been missed, and no other thickness was tried."], "caution": "The crystal's structure or ground state is in some doubt; see the notes after the results.", "values": {"surface_energy_J_per_m2": 2.18, "work_function_eV": 4.31, "tensile_surface_stress_averaged_over_directions_N_per_m": 1.1, "outer_atoms_move_out_from_slab_middle_A": {"Ti": -0.09, "Al": 0.06}}, "structure": {"cell": {"a": 5.747, "c": 4.631}, "sites": [["Ti", "6h", 0.8298, 0.6596, 0.25], ["Al", "2c", "1/3", "2/3", 0.25]], "relaxed_in": "r²SCAN", "starting_structure": "a calculated one from the Materials Project", "slab": {"atoms": 24, "thickness_A": 13.9, "surface_cell": {"a": 5.75, "b": 5.75, "gamma": 120.0}}}, "ground_state": {"method": "r²SCAN", "program": "dft", "energy_above_hull_meV_per_atom": 0, "magnetic_order": "none"}, "notes_on_the_results": {"notes": ["The remaining notes are on the crystal's structure and ground state.", "Learned potentials relaxed some other structures of this formula and put them higher, and DFT didn't calculate them, so one may still be lower."]}, "run_times": {"this_property": ["The learned potential PET-OMat, first guess at the structure, which DFT may not use (8 atoms): 8 s on 4 vCPUs (AMD EPYC).", "The learned potential PET-OMat, screening and relaxations of candidate slabs, 3 runs (at most 112 atoms): from 31 s (1 face) to 98 s (12 faces) on 16 vCPUs (AMD EPYC), summing to 2.9 min.", "r²SCAN relaxation in a fixed cell, 4 runs (24 atoms, cell with vacuum): from 48 s (49 k-points, 4 steps) to 78 s (56 k-points, 4 steps) on 16 vCPUs, summing to 4.2 min.", "r²SCAN single point, 4 runs (24 atoms, cell with vacuum): from 18 s (100 k-points) to 48 s (120 k-points) on 16 vCPUs, summing to 1.8 min.", "r²SCAN single point, 3 runs (8 atoms): from 9 s (1,400 k-points) to 39 s (1,680 k-points) on 4 vCPUs (AMD EPYC), summing to 75 s.", "Together these used 2.5 vCPU-hours.", "These runs were for 4 cuts of its faces together."]}}